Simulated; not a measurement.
{"formula": "Ba5(PO4)3Cl", "space_group": "P6_3/m", "property": "refractive index and optical absorption", "method": {"name": "r²SCAN by independent particles, moved to HSE06's gap, without excitons, local fields, phonons or spin–orbit coupling", "program": "dft", "known_error": "In our tests on 54 crystals with direct gaps over 1.2 eV, it missed the refractive index measured below the gap by 3% on average, while Abbe numbers were about a quarter too high, and absorption near the edge was often only half the measured."}, "notes": ["The onsets share the error of HSE06's gap. In our tests on 19 crystals other than halides to which it gave over 6 eV, HSE06 missed the measured gap, mostly an edge of absorption, by 0.65 eV on average, and was usually too narrow.", "The remaining notes are on the crystal's structure and ground state.", "The gap in r²SCAN is typically 20 to 30% too narrow, by our tests."], "values": {"refractive_index_at_long_wavelengths": 1.71, "electronic_permittivity": 2.91, "refractive_index_at_589_nm": 1.72, "refractive_index_at_589_nm_by_polarisation": {"across c": 1.72, "along c": 1.73}, "birefringence_at_long_wavelengths": 0.004, "birefringence_at_589_nm": 0.005, "abbe_number": 64, "onset_of_direct_absorption_at_1_per_μm_eV": 7.23, "onset_above_band_gap_eV": 0.38, "onset_of_direct_absorption_at_10_per_μm_eV": 7.49, "direct_absorption_at_589_nm_per_μm": 0, "efficiency_of_an_ideal_solar_cell_0.5_μm_thick_by_direct_absorption_percent": 0.0}, "measured": ["The measured refractive index is 1.694, for visible light polarised along c, on a synthetic sample (quoted by Fleischer et al., U.S. Geological Survey Bulletin 1627, 1984).", "The measured refractive index is 1.696, for visible light polarised in the basal plane, on a synthetic sample (quoted by Fleischer et al., U.S. Geological Survey Bulletin 1627, 1984).", "An index that is measured with visible or near-infrared light lies above its long-wavelength limit, and the more so the nearer the light is to the gap.", "Measured: refractive index 1.696 (alforsite, apatite type, at 589 nm, in the basal plane, synthetic).", "Measured: refractive index 1.694 (alforsite, apatite type, at 589 nm, along c, synthetic).", "Measured: refractive index 1.699 (at 589 nm, along c).", "Measured: refractive index 1.701 (at 589 nm, in the basal plane).", "Measured: refractive index 1.694 (alforsite, at 589 nm, along c, natural mineral, about 20% of Ba replaced by Ca and Sr)."], "structure": {"cell": {"a": 10.303, "c": 7.664}, "sites": [["Ba", "4f", "1/3", "2/3", 0.0009], ["Ba", "6h", 0.0148, 0.2607, 0.25], ["P", "6h", 0.4073, 0.3709, 0.25], ["O", "6h", 0.1353, 0.6579, 0.25], ["O", "6h", 0.537, 0.1181, 0.25], ["O", "12i", 0.0868, 0.3567, 0.5863], ["Cl", "2b", 0, 0, 0]], "relaxed_in": "r²SCAN", "starting_structure": "a measured one from the Crystallography Open Database"}, "ground_state": {"method": "r²SCAN", "program": "dft", "energy_above_hull_meV_per_atom": 0, "magnetic_order": "none"}, "notes_on_the_results": {"notes": ["Every transition is moved up by 0.98 eV, which makes the least direct gap 6.90 eV, as in HSE06. The band gap in HSE06 is 6.84 eV, and without phonons nothing is absorbed between the two.", "The transition across r²SCAN's least direct gap, at Γ, is forbidden or nearly so: its Kane energy 2|p|²/m is under 0.01 eV. The first transition at that point whose mean Kane energy is 1 eV or more lies 0.61 eV higher.", "Direct absorption that is under 1 per μm, but can still matter in a thick piece, begins at the least direct gap of 6.90 eV.", "Some polarisation reaches 1 per μm at 7.14 eV, and at 7.33 eV all of them do, a spread of 0.19 eV. By axis, it is first reached at 7.33 eV across c and 7.14 eV along c.", "Up to 14 eV, the mean ε₂, smoothed by 0.1 eV, has peaks of 4.4 at 10.2 eV and 3.0 at 12.7 eV."]}, "run_times": {"this_property": ["HSE06 single point with band energies (42 atoms, 12 k-points, bands at 4 k-points): 47 s on 16 vCPUs (AMD EPYC).", "r²SCAN single point with independent-particle optics (42 atoms, 36 k-points, 346 bands, k·p interpolation between the k-points): 53 s on 16 vCPUs (AMD EPYC).", "r²SCAN single point with independent-particle optics (42 atoms, 36 k-points, 1 k-point for the optics, 145 empty bands): 29 s on 16 vCPUs (AMD EPYC).", "Together these used 34 vCPU-minutes."]}}